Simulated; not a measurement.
{"formula": "MgZnTe2", "space_group": "P-4m2", "property": "point defect", "of": {"defect": "interstitial H"}, "method": {"name": "r²SCAN+rVV10 supercell at one k-point, searched from several starting structures in PBEsol, corrected for its size, and set against HSE06's band edges", "program": "VASP 6.6.1, with our DFT code for the band edges and the permittivity, and pydefect 0.10.1 for the correction", "known_error": "Hydrogen's levels were 0.07 eV from measured ones on average in eight semiconductors; formation energies were 0.5 eV off for Schottky and Frenkel pairs, nearly all in halides, and a like calculation of neutral oxygen vacancies was 0.8 eV off."}, "notes": ["Charges from +1 to −1 were calculated, in a supercell of 48 atoms whose images lie 11.7 Å apart. There, at one mean-value k-point, away from Γ, VASP relaxed ten defect structures with PBEsol, and then, with r²SCAN+rVV10, the best at each charge that the defect held. A relaxation stops, often at its first step in the second functional, once it is predicted to gain under 4 meV more in the first or 8 meV in the second, and that gain is counted. One that runs out of steps may have up to 50 meV left. The size correction (after Kumagai and Oba) uses a static permittivity of 8.6 to 8.8 by axis.", "H₂ is taken as no richer than at 1000 K and 1 bar, and all else is at 0 K.", "Only its likeliest places were calculated, so a lower one may have been missed. Only the nearest neighbours are listed, so longer bonds may be left out. HSE06 often makes so wide a gap too narrow, by a few tenths of an eV or, in the widest, by over 2 eV, so levels may lie further from one edge or both than is given, and one just inside the true gap may be missed. The edges' error also passes into the formation energies of charged states, and of those with a shallow or localised carrier.", "The remaining notes are on the crystal's structure and ground state.", "The gap in r²SCAN+rVV10 is typically 20 to 30% too narrow, by our tests.", "With spin–orbit coupling a gap in r²SCAN+rVV10 is usually too narrow, so it needn't be nearer the real one than the gap without."], "caution": "The crystal's structure or ground state is in some doubt; see the notes after the results.", "structure": {"cell": {"a": 4.409, "c": 6.319}, "sites": [["Mg", "1a", 0, 0, 0], ["Zn", "1c", 0.5, 0.5, 0.5], ["Te", "2g", 0, 0.5, 0.2651]], "relaxed_in": "r²SCAN+rVV10", "starting_structure": "a calculated one, made by putting other elements into a structure from the Materials Project or the Crystallography Open Database and relaxing it with the learned potential PET-OMat"}, "values": {"host_band_gap_eV": 2.54, "stable_charges": [1, -1], "transition_levels": [{"charges": "+1/-1", "above_valence_band_eV": 1.14, "below_conduction_band_eV": 1.41}], "formation_energy_with_fermi_level_at_valence_band_top_eV": {"+1": 0.89, "-1": 3.16}, "formation_energy_with_fermi_level_in_mid_gap_eV": 1.89, "growth_for_these_energies": {"favours_the_defect": "most", "chemical_potentials_from_elements_at_0_K_eV": {"H": -0.71}, "in_equilibrium_with": ["H₂ gas at 1000 K and 1 bar"]}}, "ground_state": {"method": "r²SCAN+rVV10", "program": "our DFT code", "energy_above_hull_meV_per_atom": 21, "magnetic_order": "none"}, "notes_on_the_results": {"notes": ["Aligned by the mean electrostatic potential, HSE06's valence-band top lies 0.27 eV below r²SCAN+rVV10's, and its conduction-band bottom 0.17 eV above r²SCAN+rVV10's, whose gap is 2.11 eV with the supercell's settings. These values leave out spin–orbit coupling, which narrows the ground state's gap by 0.26 eV. Unless it is said below, a deep level stays put while those edges move, so its depth changes by that edge's shift.", "The level (+1/−1) takes more than one electron at once (negative U), and there the charge 0 lies 0.49 eV higher with its hole self-trapped (and its self-interaction taken out).", "At a charge of +1, it has 1 Te at 1.71 Å and 1 Zn at 2.06 Å. At a charge of −1, it has 1 Zn at 1.68 Å and 2 Mg at 2.17 Å, and one Zn atom has moved 1.3 Å towards it.", "The following capture's numbers are only for information, and aren't settled, since one of its two states is never stable. At a charge of 0 the defect can capture an electron from the conduction-band bottom, which frees 1.90 eV. The atoms then move, by 5.9 amu^½ Å in mass-weighted distance, and give 0.40 eV to phonons, so the emission peaks at 1.50 eV. Of that relaxation, 0.11 eV is the correction for the cell's size, mostly for the ions' polarisation beyond it. The motion and its forces are only those within the cell. By the forces that set off that motion, the phonons' mean energy is 19 meV, and so the Huang–Rhys factor is 21. That makes the band 0.20 eV wide at half its height in the cold, and 0.35 eV at 300 K. The two states' parabolas cross 1.4 eV up, which is the classical barrier to capture without light. Any error in HSE06's gap passes into these energies. This capture is at the level (0/−1), 0.65 eV above the valence-band top and 1.90 eV below the conduction-band bottom. That isn't among the levels above, since the state at a charge of 0 misses being stable by 0.49 eV where it comes nearest. In that state the hole traps itself. 63% of its orbital is on one Te, with 9% on another Te nearby. The first Te's bond to Zn, of 2.59 Å, lengthens by 0.07 Å, and its 2 bonds to Mg, of 2.72 Å, lengthen by 0.08 Å. The Te moves 0.40 Å relative to those neighbours.", "With the Fermi level at the valence-band top, the formation energy is 2.51 eV at a charge of 0. By these runs that charge is never stable.", "The remaining notes are on the crystal's structure and ground state.", "Another structure of this formula, one from Alexandria in space group I-42d, lies 6 meV per atom below the crystal."]}, "run_times": {"this_property": ["Our DFT code, r²SCAN single point, 2 runs (4 atoms): 5 s (72 k-points) and 7 s (294 k-points) on 4 vCPUs (AMD EPYC).", "Our DFT code, r²SCAN single point with band energies, 2 runs (4 atoms, 72 k-points): 5 s (bands at 10 k-points) and 9 s (bands at 63 k-points) on 4 vCPUs (AMD EPYC).", "Our DFT code, HSE06 single point with band energies (4 atoms, 72 k-points, bands at 2 k-points): 29 s on 16 vCPUs (AMD EPYC).", "Our DFT code, r²SCAN single point with band energies (4 atoms, 245 k-points, bands at 4 k-points): 4 s on 4 vCPUs (Intel Xeon 6975P-C).", "Our DFT code, r²SCAN DFPT Γ-point phonons, permittivity and Born charges with their ground state (4 atoms, 108 k-points, 256-point k-mesh for the density and further k-points of its own for the field's response): 42 s on 4 vCPUs (Intel Xeon 6975P-C).", "pydefect, finite-size charge corrections, 17 runs: 2 to 3 s each on 4 vCPUs (AMD EPYC), summing to 47 s.", "Its runs, timed or not, include those on the perfect crystal, and any on an element, but not those behind its hull of competing phases."]}}